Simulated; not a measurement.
{"formula": "Sc5GaSb3", "space_group": "Pnma", "property": "electric field gradients and quadrupole couplings", "method": {"name": "r²SCAN", "program": "dft", "known_error": "In our tests on 74 crystals, none a known magnet or with a U, 83 quadrupole couplings lay typically 10% from the measured ones, but small ones can be far off, and in four salts with nearly degenerate d orbitals Fe's Mössbauer splittings were mostly 1.6 to 3 times too large."}, "notes": ["The gradients are for atoms at rest. Vzz is the tensor's principal value of largest size. A coupling is the size of eQVzz/h, for the isotope's tabulated quadrupole moment Q (Stone, IAEA, INDC(NDS)-0833, 2021). A site's number counts its element's sites in the structure's order.", "Spin–orbit coupling is left out, which can move the gradients at and beside Sb. In our tests it moved some heavy elements' by next to nothing, and Bi's in Bi₂Se₃ by over half.", "The gradients are those of the magnetic state, whose order, uneven filling of the orbitals or slight distortion can give a site a gradient or an asymmetry that the structure's symmetry forbids. Where it makes a site's atoms differ, the largest is given. An NQR line leaves out the hyperfine field of that order, which would split it."], "caution": "Some of these results are doubtful; see the notes after them.", "structure": {"cell": {"a": 7.568, "b": 14.365, "c": 7.585}, "sites": [["Sc", "4c", 0.2262, 0.25, 0.0074], ["Sc", "8d", 0.0648, 0.1153, 0.3191], ["Sc", "8d", 0.1033, 0.6219, 0.1484], ["Ga", "4c", 0.3718, 0.25, 0.3528], ["Sb", "4c", 0.0949, 0.25, 0.6248], ["Sb", "8d", 0.2423, 0.0452, 0.9775]], "relaxed_in": "r²SCAN", "starting_structure": "a guess, made by putting other elements into another crystal's structure, and relaxing or resizing it with learned potentials"}, "values": {"sites": {"Sc1": {"Vzz_1e21_V_per_m2": 1.86, "asymmetry": 0.22, "isotope": "45Sc", "quadrupole_coupling_size_MHz": 9.91, "highest_NQR_line_MHz": 2.11}, "Sc2": {"Vzz_1e21_V_per_m2": -2.32, "asymmetry": 0.61, "isotope": "45Sc", "quadrupole_coupling_size_MHz": 12.4, "highest_NQR_line_MHz": 2.54}, "Sc3": {"Vzz_1e21_V_per_m2": 0.92, "asymmetry": 0.83, "isotope": "45Sc", "quadrupole_coupling_size_MHz": 4.92, "highest_NQR_line_MHz": 0.976}, "Ga": {"Vzz_1e21_V_per_m2": 7.03, "asymmetry": 0.14, "isotope": "69Ga", "quadrupole_coupling_size_MHz": 29.1, "highest_NQR_line_MHz": 14.6}, "Sb1": {"Vzz_1e21_V_per_m2": 8.82, "asymmetry": 0.38, "Vzz_axis": "at 40° to its shortest bond (to Sc)", "isotope": "121Sb", "quadrupole_coupling_size_MHz": 116, "highest_NQR_line_MHz": 33.8}, "Sb2": {"Vzz_1e21_V_per_m2": -5.45, "asymmetry": 0.74, "Vzz_axis": "at 17° to its shortest bond (to Sc)", "isotope": "121Sb", "quadrupole_coupling_size_MHz": 71.6, "highest_NQR_line_MHz": 19.8}}}, "ground_state": {"method": "r²SCAN", "program": "dft", "energy_above_hull_meV_per_atom": 0, "magnetic_order": "ferromagnetic", "kind_of_order_is_decided_in_this_method": false}, "notes_on_the_results": {"notes": ["By Löwdin's projections, Sb1's p orbital along the axis of Vzz holds 1.22 electrons, and the two across it 1.36 each on average; Sb2's p orbital along the axis of Vzz holds 1.38 electrons, and the two across it 1.35 each on average. These counts move charge from anions to cations, so they compare only between sites with like neighbours, and to about 0.03 electron. In our tests an imbalance of under 0.2 electron followed the gradient poorly.", "At Sc1, Sc2, Sc3 and Ga, a coarser mesh of k-points may change the gradient by up to a quarter, or by 0.04 × 10²¹ V/m² where it is small.", "Where the asymmetry is near 1, Vzz's sign and axis say little.", "The remaining notes are on the crystal's structure and ground state.", "The magnetic order is undecided, since the lowest states are too close to rank with confidence. DFT often gives a metal weak moments that the real one lacks, so this one's may not be real."]}, "run_times": {"this_property": ["r²SCAN single point with electric field gradients, 2 runs (36 atoms, spin-polarised): 3.8 min (64 k-points) and 3.8 min (144 k-points) on 16 vCPUs (Intel Xeon).", "r²SCAN single point (36 atoms, 120 k-points, spin-polarised): 4.2 min on 16 vCPUs (Intel Xeon).", "Together these used 3.2 vCPU-hours."]}}